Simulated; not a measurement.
{"formula": "Mn2CrSbO6", "space_group": "P2_1/c", "property": "Mössbauer parameters", "of": {"nucleus": "121Sb"}, "method": {"name": "r²SCAN", "program": "dft", "known_error": "In our tests its isomer shifts missed 16 measured ones by 0.5 mm/s on average, and its quadrupole couplings missed 83 measured ones of various elements, three of them Sb's, by 10% in the median."}, "notes": ["Those differ slightly, which adds to the error of any difference between the runs, and can by itself fail a check.", "The parameters are for atoms at rest. Velocities are for the γ ray of 37.13 keV. They are calculated without the U, on the structure and in the magnetic order that r²SCAN+U gave. The coupling is eQVzz, for the ground level's tabulated quadrupole moment Q of −543 mb (Stone, IAEA, INDC(NDS)-0833, 2021).", "The hyperfine field rests on the calculated magnetic order, leaves out its orbital and dipolar parts, and isn't given as a value. At Sb in Pd₂MnSb it was 15% too large (Phys. Rev. C 13, OSTI 7362589).", "The isomer shift is against InSb, from the density at the nucleus by a straight line that is fitted to the measured shifts of 16 sites. In our tests that line put InSb itself at +0.47 mm/s, and not at zero. How well it ranks similar crystals hasn't been tested.", "Spin–orbit coupling is left out, which can move the gradients at and beside Sb. In our tests it moved some heavy elements' by next to nothing, and Bi's in Bi₂Se₃ by over half.", "The gradients are those of the magnetic state, whose order, uneven filling of the orbitals or slight distortion can give a site a gradient or an asymmetry that the structure's symmetry forbids.", "The remaining notes are on the crystal's structure and ground state.", "In our tests on oxides, the gap in r²SCAN with a U missed measured ones by 0.5 eV on average, and was about as often too wide as too narrow.", "r²SCAN+U can choose the wrong magnetic order, or give one to a crystal that really has none."], "structure": {"cell": {"a": 5.225, "b": 5.375, "c": 9.17, "beta": 124.25}, "sites": [["Mn", "4e", 0.2334, 0.0517, 0.7471], ["Cr", "2a", 0, 0, 0], ["Sb", "2d", 0.5, 0, 0.5], ["O", "4e", 0.1291, 0.1915, 0.4395], ["O", "4e", 0.2472, 0.694, 0.4344], ["O", "4e", 0.3714, 0.0543, 0.2512]], "relaxed_in": "r²SCAN+U (U = 1.7 eV on Mn and 1 eV on Cr)", "starting_structure": "a measured one from the Crystallography Open Database"}, "values": {"sites": {"Sb": {"isomer_shift_mm_per_s": 8.0, "quadrupole_coupling_mm_per_s": -1.31, "Vzz_1e21_V_per_m2": 2.99, "asymmetry": 0.25, "Vzz_axis": "at 75° to its shortest bond (to O)", "contact_hyperfine_field_T": null}}}, "ground_state": {"method": "r²SCAN+U", "program": "dft", "energy_above_hull_meV_per_atom": 31, "magnetic_order": "antiferromagnetic"}, "notes_on_the_results": {"notes": ["At Sb the calculation gives a contact hyperfine field of zero.", "By Löwdin's projections, Sb's valence shell holds 1.00 s and 1.84 p electrons, of which the p orbital along the axis of Vzz holds 0.61 electrons, and the two across it 0.62 each on average. These counts move charge from anions to cations, so they compare only between sites with like neighbours, and to about 0.03 electron. In our tests an imbalance of under 0.2 electron followed the gradient poorly. In a few test crystals an s electron was worth about −19 mm/s of shift, and a p electron +1."]}, "run_times": {"this_property": ["r²SCAN single point, 2 runs (40 atoms, spin-polarised): 13 s (24 k-points) and 34 s (96 k-points) on 16 vCPUs (AMD EPYC).", "r²SCAN single point with electric field gradients (40 atoms, 96 k-points, spin-polarised): 43 s on 16 vCPUs (AMD EPYC).", "r²SCAN single point (40 atoms, 96 k-points, spin-polarised): 51 s on 16 vCPUs (AMD EPYC).", "Together these used 38 vCPU-minutes."]}}